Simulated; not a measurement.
{"formula": "Sr2SiO3Cl2", "space_group": "I4/m", "property": "lattice thermal conductivity", "of": {"temperature_K": 600}, "method": {"name": "the phonons' Boltzmann equation with three-phonon, four-phonon and isotope scattering, and wave-like tunnelling between branches, on forces from r²SCAN", "program": "The DFT code, phono3py 4.13 and FourPhonon 1.3, with our own scripts for the force constants", "known_error": "In our tests near 300 K, some in PBEsol, crystals that were too anharmonic for this method or had imaginary modes came out at 0.3 to 4 times the measured value."}, "notes": ["The crystal is taken as perfectly ordered, and any mixing of its elements on one kind of site, as in a solid solution, would usually lower the conductivity, and greatly if their masses differ widely.", "An element's sites are numbered in the order in which the structure lists them.", "Wavevectors q are in the reciprocal axes of the conventional cell.", "The remaining notes are on the crystal's structure and ground state.", "The gap in r²SCAN is typically 20 to 30% too narrow, by our tests."], "caution": "Some of these results are doubtful; see the notes after them.", "structure": {"cell": {"a": 11.207, "c": 9.528}, "sites": [["Sr", "16i", 0.0823, 0.2512, 0.2304], ["Si", "8h", 0.3179, 0.4044, 0], ["O", "8h", 0.3366, 0.5508, 0], ["O", "16i", 0.1281, 0.7549, 0.3538], ["Cl", "4d", 0, 0.5, 0.25], ["Cl", "4e", 0, 0, 0.2029], ["Cl", "8h", 0.1, 0.7453, 0]], "relaxed_in": "r²SCAN", "starting_structure": "a calculated one from the Materials Project"}, "values": {"conductivity_W_per_m_K": null}, "ground_state": {"method": "r²SCAN", "program": "dft", "energy_above_hull_meV_per_atom": 0, "magnetic_order": "none"}, "notes_on_the_results": {"notes": ["The conductivity isn't settled, since at 600 K the calculated widths of its phonons are on average 9.2% of their frequencies, and we trust this perturbation theory only up to 8%. The fitted force constants give no imaginary phonon.", "The solution itself came to 0.66 W/(m K), as a mean over directions. That and the figures below may be far off, and count as no values. In our tests, crystals that were too anharmonic mostly came out at 0.4 to 0.9 times their measured conductivities, but CuI at 4 times. The force constants were fitted to the forces in 46 randomly displaced supercells, with Born charges found by perturbation theory with r²SCAN.", "By direction, the solution came to 0.68 W/(m K) in the plane of a and b, and 0.63 along c.", "The heat capacity is 2.05 MJ/(m³ K). In displacements as large as classical thermal motion's, the cubic forces are 21% of the harmonic ones. The strongest bonds set that figure, which says little of a loosely held atom. Over all the modes, most of which carry little heat, the phonons' widths are on average 9.2% of their frequencies. Four-phonon collisions make 29% of the scattering of those that carry the heat.", "Half of the heat is carried by phonons below 43 cm⁻¹, and nine tenths below 196, in a spectrum that reaches 1062 and whose widest gap runs from 727 to 883. Half is carried by free paths of over 2.8 nm, in modes that hold 0.66% of the heat capacity. Half is carried by phonons that are faster than 2.0 km/s, and half by those that live longer than 1.2 ps. These medians follow whichever modes still carry the heat, so more scattering can raise them.", "By frequency, in steps of 50 cm⁻¹ from zero, the shares of the heat are 54, 22, 9, 6, 3, 0, 0, 1, 0 and 1%, with 4% above 500. By branch, counted from the lowest at each wavevector, the first 6 carry 15, 29, 10, 5, 3 and 2%, and the other 90 together 36%.", "These are the 8 modes with the largest shares of the heat on this mesh of 250 wavevectors, each with its number of equivalent wavevectors, its frequency, speed and lifetime, and their joint share: branch 2 at q = (1/5, 0, 1/5), ×8, 29 cm⁻¹, 3.0 km/s, 7.0 ps, 8.9%; branch 1 at q = (1/5, 0, 0), ×4, 13 cm⁻¹, 2.0 km/s, 21 ps, 6.1%; branch 3 at q = (1/5, 0, 0), ×4, 35 cm⁻¹, 5.7 km/s, 1.6 ps, 3.7%; branch 2 at q = (1/5, 1/5, 0), ×4, 27 cm⁻¹, 3.4 km/s, 4.1 ps, 3.0%; branch 2 at q = (0, 0, 1/5), ×2, 16 cm⁻¹, 2.3 km/s, 9.2 ps, 2.8%; branch 1 at q = (0, 0, 1/5), ×2, 16 cm⁻¹, 2.3 km/s, 9.2 ps, 2.8%; branch 1 at q = (1/5, 1/5, 0), ×4, 17 cm⁻¹, 1.7 km/s, 13 ps, 2.4%; branch 2 at q = (2/5, 0, 1/5), ×8, 38 cm⁻¹, 3.0 km/s, 2.4 ps, 2.2%. The modes nearest Γ also stand for the longer waves that the mesh misses, so their shares, and those of the lowest frequencies, depend on the mesh. The four-phonon rates are sampled at random, so the lifetime and share of a mode that is scattered mostly that way can be far off.", "It would be 24% higher without four-phonon scattering, the same with one isotope of each element, and 1% higher by relaxation times. Tunnelling between modes gives 61% of it, or 0.40 W/(m K), which is left out of the shares of the heat above. Our own correction for the longest sound waves, which phono3py's mesh samples poorly, gives 5% of the conductivity. In grains of 100 nm, whose walls scatter every phonon, it is 0.64 W/(m K), or 97% as much. That includes 0.40 W/(m K) of tunnelling, which was calculated again with the walls' scattering added to the modes' widths. Of the heat in those grains, tunnelling aside, half is carried below 50 cm⁻¹ and nine tenths below 207, and the lowest three branches carry 50%. With tunnelling, the conductivity within such a grain is 0.66 W/(m K) along a, 0.66 along b and 0.61 along c. Tunnelling isn't calculated again for the mean values without four-phonon scattering and with one isotope of each element, but is held at 0.40 W/(m K).", "By the fitted force constants, the lowest optical mode at Γ is 42 cm⁻¹, with 98% of its kinetic energy on Cl (68% on Cl1 and 31% on Cl3); and the lowest mode of the waves that double the cell, at the zone-boundary point q = (0, 0, 1), is 28 cm⁻¹, with 75% of its kinetic energy on Sr and 15% on Cl. Under 40 cm⁻¹ the fit can be off by tens of cm⁻¹, and can hide a weak instability. A mode can be low because its atoms are heavy, so these shares needn't show which atom is held most loosely.", "At 600 K its phonons are strongly damped. Heat then also shifts their frequencies, which is left out, and can change the value by a third or more.", "A separate calculation of its harmonic spectrum, by frozen waves, found no imaginary mode at its own wavevectors."]}, "run_times": {"this_property": ["Drawing of randomly displaced supercells: 3 s on 4 vCPUs (AMD EPYC).", "r²SCAN single point, 50 runs: from 12 s (96 atoms, 2 k-points) to 48 s (160 atoms, 4 k-points) on 16 vCPUs, summing to 20 min.", "r²SCAN DFPT permittivity and Born charges with their ground state (32 atoms, 3×3×3 k-mesh, further k-points of its own for the field's response): 23 s on 16 vCPUs (AMD EPYC).", "phono3py and FourPhonon, phonon Boltzmann transport with three-phonon scattering and randomly sampled four-phonon processes, after a fit of force constants to given forces (32 atoms, 250 three-phonon q-points): 4.8 min on 16 vCPUs (AMD EPYC).", "Together these used 6.7 vCPU-hours."]}}